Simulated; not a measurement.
{"material": "amorphous SiO₂/largely crystalline HfO₂ with an oxide layer of 75% Al and 25% Sr", "family": "dipole layers between amorphous silica and largely crystalline hafnia", "design": {"dopant": "Al", "codopant": "Sr", "share": 25}, "added_cations_1e14_per_cm2": {"Al": 5.44, "Sr": 1.81}, "method": "Learned potentials made this structure. NEP89 quenched the two films, and PET-MAD relaxed them, and then, with every mass set to 25 u, melted the middle of the stack at 5000 K, held it at 3200 K for 4.5 ps, cooled it to 1400 K in 9 ps and then to 100 K, and relaxed it. r²SCAN at 500 eV (PAW, Γ point, dipole correction) then relaxed it for up to 12 steps, towards 0.12 eV/Å. Atoms tagged 0 stayed where the potentials put them, and those tagged 2 moved as one body. The undoped stacks' and crystalline oxides' values were calculated beforehand in the DFT code, with the same PAW files. A threshold shift is the vacuum step of a blank, which is the same stack with a layer of HfO₂, less this stack's.", "check_against_measurements": "This method missed its check: for six elements, differences between mean shifts were 0.32 V off, where 0.25 was allowed and predicting no change gives 0.44. That supports a large change's direction, and not its size. The other quantities are unchecked. Measured with Al alone, in other stacks: +40 mV for each 10¹⁴/cm² (Suarez-Segovia et al., IEEE Electron Device Letters), and +0.12 V for 0.56 nm of its oxide (Zheng et al., IEEE Transactions on Electron Devices, 2022). Measured with Sr alone, in other stacks: the most negative of five caps of unknown dose (Kirsch et al., Applied Physics Letters, 2008), whose shifts were 0.25 to 0.6 V in size (Sivasubramani et al., VLSI Symposium 2007).", "limits": "There is no silicon channel, gate metal or fixed charge, and the layer was put at the interface by hand. The potentials have no explicit long-range electrostatics. PET-MAD's energies favour large dipoles more than r²SCAN's do, so it probably exaggerates differences between layers. The slab's free faces can set its gap. The melt's height is fixed by an assumed volume for each oxide, which the added thickness mostly repeats.", "note": "This is one small glass. Its step scatters from glass to glass by 0.6 to 1.2 V, depending on the layer, so only the mean of many is a prediction. A state's shares are as the DFT code divides it among the atoms, and another division would give other shares.", "zero_of_the_shifts": "The blank only adds HfO₂ to HfO₂, which should shift nothing, yet its vacuum step lies 0.26 ± 0.05 V from that of the stack with no layer, for an unknown cause. So the zero of these shifts is unsure by about that much, and those from the blank were mostly more negative than the measured ones. This layer's mean shift is negative from the blank and positive from the stack with no layer, so the calculation doesn't show which way it moves a threshold.", "threshold_shift_of_all_cells_V": {"mean": -0.218, "standard_error": 0.081, "cells": 128, "mean_from_the_stack_with_no_layer": 0.046}, "r2SCAN": {"vacuum_step_hafnia_less_silica_eV": -0.682, "slab_gap_eV": 4.44, "highest_filled_state_shares": {"O": 0.95, "Si": 0.0, "Hf": 0.04, "Al": 0.0, "Sr": 0.0}, "lowest_empty_state_shares": {"O": 0.53, "Si": 0.03, "Hf": 0.33, "Al": 0.03, "Sr": 0.08}, "threshold_shift_V": -0.867, "largest_force_left_eV_per_angstrom": 0.66, "dopants": {"Al": {"effective_coordination_number": 4.26, "oxygen_bond_angstrom": 1.804, "share_of_its_oxygens_on_Si": 0.52, "share_of_its_oxygens_on_Hf": 0.48}, "Sr": {"effective_coordination_number": 5.25, "oxygen_bond_angstrom": 2.567, "share_of_its_oxygens_on_Si": 0.27, "share_of_its_oxygens_on_Hf": 0.82}}, "Si_O_Si_bridges": 42, "oxygens_on_one_Si": 12, "O_O_bonds": 0}, "structure_from_the_learned_potentials": {"cell_angstrom": [10.5, 10.5, 29.0], "elements": "O O Si O O O O O O O Si O O O Si Si O O Si Si O O Si Si O O Si O Si Si O Si Si Si Si Si O Si Si O Si O Si O O O O O Si O O O O O O Si O O O O O O O Si O O Si O O O O O Hf O O Hf O O O O O Hf Hf Hf O Hf O O O O Hf O O O Hf O O Hf Hf O O O O O O O Hf O O O Hf Hf Hf O O O O O O O O Hf O O O Hf Hf Hf O Hf O Hf O O Hf O O O O Hf Hf Hf O O O Al O Al O O O O O Sr Al O Al Al O O O Al Sr", "tags": "0101110100101101000010010111110001110000000001010000111101111101111110002112122122111122222122111122112112122111211221212211211212222112112212211111111111111111111", "positions_angstrom": [[8.918, 8.432, 8.584], [3.596, 0.346, 12.547], [9.775, 1.052, 7.35], [8.076, 10.3, 10.241], [10.01, 8.478, 10.814], [5.779, 0.448, 11.23], [4.837, 8.443, 8.182], [0.972, 9.195, 13.132], [6.283, 1.078, 8.798], [0.777, 1.049, 6.763], [5.963, 7.425, 11.357], [5.702, 6.305, 5.754], [0.38, 0.397, 11.287], [4.989, 6.808, 10.223], [7.134, 6.383, 6.626], [10.408, 9.528, 11.99], [3.78, 4.45, 5.499], [2.109, 9.531, 5.638], [1.842, 8.138, 6.48], [5.511, 2.351, 8.152], [7.051, 8.728, 14.601], [2.535, 3.349, 7.453], [4.111, 5.93, 6.15], [8.679, 3.541, 10.677], [6.579, 3.515, 7.93], [8.899, 9.481, 12.763], [0.342, 1.56, 10.19], [2.824, 5.474, 12.787], [8.565, 8.457, 13.977], [8.579, 8.773, 10.095], [4.159, 5.885, 7.773], [8.142, 3.76, 7.652], [2.794, 3.078, 9.022], [1.263, 2.568, 14.128], [2.946, 4.016, 11.986], [7.715, 5.573, 12.929], [8.94, 2.442, 7.051], [2.239, 0.499, 6.336], [9.228, 8.556, 6.994], [8.087, 7.658, 6.224], [5.133, 6.892, 8.617], [8.111, 5.044, 6.626], [3.501, 2.99, 6.188], [4.367, 2.756, 9.221], [4.866, 2.257, 6.678], [10.119, 2.847, 10.867], [2.849, 6.98, 5.831], [6.326, 6.331, 12.47], [3.508, 9.333, 8.512], [3.264, 0.193, 7.618], [6.653, 6.576, 8.168], [2.259, 8.384, 8.049], [7.341, 7.901, 10.685], [8.61, 6.841, 13.565], [1.775, 3.059, 12.62], [4.449, 10.085, 11.476], [0.204, 7.961, 6.536], [2.661, 4.137, 10.332], [7.533, 2.372, 10.816], [3.661, 7.527, 14.32], [5.155, 8.646, 12.205], [0.16, 1.315, 14.093], [8.663, 4.085, 9.163], [6.961, 0.948, 10.278], [3.653, 9.679, 10.105], [8.455, 4.807, 11.686], [3.379, 5.87, 14.276], [1.772, 1.902, 9.509], [0.497, 3.684, 14.964], [9.102, 10.183, 6.741], [2.8, 1.732, 5.406], [9.939, 0.973, 8.97], [10.341, 7.838, 23.168], [5.131, 10.118, 19.925], [7.425, 2.208, 17.538], [6.841, 2.59, 23.17], [1.541, 4.499, 19.773], [1.594, 3.883, 23.542], [3.341, 1.114, 21.781], [6.744, 7.399, 18.09], [10.339, 9.089, 21.584], [3.341, 2.588, 23.168], [3.458, 3.567, 19.425], [10.48, 8.598, 19.597], [10.481, 7.13, 18.103], [8.551, 6.264, 18.292], [8.591, 1.444, 23.594], [3.341, 6.365, 21.782], [6.842, 6.364, 21.782], [8.589, 9.133, 23.542], [8.591, 5.252, 22.069], [8.456, 10.223, 19.96], [10.342, 6.367, 21.778], [1.59, 1.442, 23.592], [1.544, 0.609, 17.86], [6.854, 4.942, 17.904], [3.319, 9.907, 17.781], [10.231, 3.631, 19.378], [3.341, 7.838, 23.169], [5.091, 1.442, 23.594], [3.249, 7.316, 17.762], [10.048, 4.729, 17.686], [10.34, 1.116, 21.782], [1.498, 10.289, 19.767], [7.171, 9.872, 17.607], [5.092, 6.692, 23.594], [3.083, 8.676, 16.116], [6.84, 9.088, 21.586], [10.34, 3.839, 21.588], [5.262, 8.044, 16.162], [6.746, 8.909, 19.528], [8.658, 0.869, 18.341], [6.842, 7.837, 23.169], [4.98, 7.593, 19.714], [10.166, 9.728, 17.811], [5.087, 3.883, 23.543], [8.588, 3.884, 23.544], [2.358, 5.571, 15.51], [6.841, 1.115, 21.782], [5.193, 2.496, 19.198], [8.593, 6.692, 23.594], [5.091, 0.002, 22.069], [8.6, 7.693, 19.734], [1.706, 7.714, 19.916], [3.341, 3.838, 21.584], [5.06, 6.179, 18.264], [6.88, 3.486, 19.339], [1.59, 0.003, 22.067], [5.125, 4.968, 19.909], [5.091, 5.253, 22.07], [5.09, 9.132, 23.542], [8.59, 0.004, 22.069], [6.841, 3.837, 21.586], [4.336, 10.039, 14.944], [3.354, 8.776, 19.514], [1.589, 9.133, 23.54], [10.426, 1.909, 18.08], [8.653, 4.938, 19.911], [3.341, 9.087, 21.585], [10.341, 2.588, 23.17], [1.688, 5.921, 17.274], [1.59, 5.253, 22.07], [1.59, 6.692, 23.594], [3.463, 4.854, 17.894], [8.579, 2.377, 19.776], [6.978, 8.368, 16.538], [7.218, 4.378, 13.914], [5.194, 8.548, 14.348], [4.434, 3.48, 12.394], [9.661, 9.109, 15.08], [2.67, 2.126, 18.304], [1.606, 10.201, 15.952], [4.732, 5.099, 14.659], [8.867, 3.479, 15.675], [5.442, 3.72, 13.851], [1.277, 7.697, 16.169], [3.998, 1.134, 14.073], [0.569, 10.198, 14.513], [2.627, 1.936, 14.784], [8.548, 7.427, 16.495], [5.378, 2.128, 14.621], [10.149, 8.275, 16.626], [5.194, 1.186, 17.072]]}, "structure_after_r2SCAN": {"cell_angstrom": [10.5, 10.5, 29.0], "elements": "O O Si O O O O O O O Si O O O Si Si O O Si Si O O Si Si O O Si O Si Si O Si Si Si Si Si O Si Si O Si O Si O O O O O Si O O O O O O Si O O O O O O O Si O O Si O O O O O Hf O O Hf O O O O O Hf Hf Hf O Hf O O O O Hf O O O Hf O O Hf Hf O O O O O O O Hf O O O Hf Hf Hf O O O O O O O O Hf O O O Hf Hf Hf O Hf O Hf O O Hf O O O O Hf Hf Hf O O O Al O Al O O O O O Sr Al O Al Al O O O Al Sr", "tags": "0101110100101101000010010111110001110000000001010000111101111101111110002112122122111122222122111122112112122111211221212211211212222112112212211111111111111111111", "positions_angstrom": [[8.918, 8.432, 8.584], [3.56, 0.306, 12.516], [9.775, 1.052, 7.35], [8.067, 10.289, 10.234], [9.957, 8.469, 10.832], [5.772, 0.436, 11.229], [4.837, 8.443, 8.182], [0.877, 9.182, 13.137], [6.283, 1.078, 8.798], [0.777, 1.049, 6.763], [5.949, 7.388, 11.338], [5.702, 6.305, 5.754], [0.326, 0.402, 11.32], [4.963, 6.788, 10.21], [7.134, 6.383, 6.626], [10.326, 9.524, 11.996], [3.78, 4.45, 5.499], [2.109, 9.531, 5.638], [1.842, 8.138, 6.48], [5.511, 2.351, 8.152], [6.913, 8.488, 14.477], [2.535, 3.349, 7.453], [4.111, 5.93, 6.15], [8.721, 3.502, 10.651], [6.579, 3.515, 7.93], [8.826, 9.486, 12.798], [0.367, 1.529, 10.173], [2.941, 5.453, 12.455], [8.444, 8.334, 13.902], [8.545, 8.76, 10.081], [4.159, 5.885, 7.773], [8.142, 3.76, 7.652], [2.794, 3.078, 9.022], [1.366, 2.5, 14.412], [2.873, 3.888, 11.968], [7.708, 5.469, 12.862], [8.94, 2.442, 7.051], [2.239, 0.499, 6.336], [9.228, 8.556, 6.994], [8.087, 7.658, 6.224], [5.133, 6.892, 8.617], [8.111, 5.044, 6.626], [3.501, 2.99, 6.188], [4.367, 2.756, 9.221], [4.866, 2.257, 6.678], [10.18, 2.843, 10.838], [2.849, 6.98, 5.831], [6.327, 6.215, 12.362], [3.508, 9.333, 8.512], [3.264, 0.193, 7.618], [6.653, 6.576, 8.168], [2.259, 8.384, 8.049], [7.31, 7.887, 10.654], [8.598, 6.756, 13.422], [1.678, 3.157, 12.906], [4.445, 10.062, 11.463], [0.204, 7.961, 6.536], [2.535, 4.033, 10.341], [7.575, 2.337, 10.819], [3.605, 7.426, 13.971], [5.165, 8.623, 12.182], [0.153, 1.29, 14.376], [8.663, 4.085, 9.163], [6.952, 0.934, 10.278], [3.65, 9.671, 10.094], [8.519, 4.768, 11.638], [3.531, 5.781, 13.921], [1.806, 1.833, 9.491], [0.674, 3.532, 15.527], [9.102, 10.183, 6.741], [2.8, 1.732, 5.406], [9.939, 0.973, 8.97], [9.98, 6.836, 22.993], [4.817, 9.178, 19.727], [7.086, 1.349, 17.465], [6.48, 1.588, 22.996], [1.139, 3.545, 19.643], [1.233, 2.881, 23.367], [2.98, 0.113, 21.606], [6.338, 6.572, 17.748], [9.978, 8.087, 21.41], [2.98, 1.586, 22.993], [3.062, 2.768, 19.256], [10.21, 7.558, 19.409], [10.205, 6.12, 17.713], [8.166, 5.38, 17.978], [8.23, 0.442, 23.42], [2.98, 5.364, 21.608], [6.481, 5.363, 21.607], [8.228, 8.131, 23.368], [8.23, 4.25, 21.895], [8.106, 9.28, 19.823], [9.981, 5.365, 21.604], [1.229, 0.44, 23.418], [1.237, -0.252, 17.871], [6.431, 4.091, 17.72], [2.999, 9.076, 17.714], [9.802, 2.764, 19.216], [2.98, 6.837, 22.995], [4.73, 0.44, 23.419], [3.102, 6.565, 17.43], [9.257, 3.679, 17.482], [9.98, 0.114, 21.607], [1.192, 9.274, 19.689], [6.911, 9.078, 17.539], [4.731, 5.69, 23.42], [2.867, 8.061, 15.933], [6.479, 8.086, 21.411], [9.979, 2.838, 21.413], [5.024, 7.763, 15.914], [6.44, 7.974, 19.348], [8.336, 0.004, 18.268], [6.481, 6.836, 22.994], [4.698, 6.653, 19.568], [9.931, 8.828, 17.751], [4.726, 2.881, 23.368], [8.227, 2.883, 23.37], [2.513, 5.336, 15.066], [6.48, 0.114, 21.608], [4.822, 1.661, 19.122], [8.232, 5.69, 23.42], [4.73, -1.0, 21.895], [8.292, 6.757, 19.429], [1.428, 6.681, 19.626], [2.98, 2.837, 21.41], [4.719, 5.275, 18.065], [6.533, 2.609, 19.172], [1.229, -0.999, 21.892], [4.72, 4.081, 19.727], [4.73, 4.251, 21.895], [4.729, 8.131, 23.368], [8.229, -0.998, 21.894], [6.48, 2.836, 21.412], [4.229, 9.886, 14.89], [3.061, 7.815, 19.332], [1.228, 8.131, 23.366], [10.109, 1.027, 17.984], [8.237, 4.083, 19.745], [2.98, 8.085, 21.41], [9.98, 1.587, 22.996], [1.484, 5.136, 16.671], [1.229, 4.251, 21.895], [1.229, 5.69, 23.42], [3.03, 4.056, 17.661], [8.222, 1.473, 19.691], [6.707, 7.722, 16.363], [7.267, 4.196, 13.782], [5.076, 8.481, 14.221], [4.324, 3.262, 12.324], [9.508, 8.818, 15.085], [2.366, 1.259, 18.208], [1.471, 9.73, 15.903], [4.876, 5.03, 14.363], [8.67, 2.635, 15.47], [5.474, 3.535, 13.685], [1.035, 7.12, 15.91], [4.03, 0.984, 14.081], [0.41, 10.022, 14.577], [2.708, 1.782, 14.904], [8.262, 6.813, 16.257], [5.482, 1.948, 14.415], [9.896, 7.547, 16.44], [4.865, 0.23, 17.211]]}, "run_times": ["melt and quench of 2 cells with the learned potential PET-MAD, 64 runs (163 atoms): 3,071 to 5,896 s each on 4 vCPUs (AMD EPYC, Intel Xeon).", "r²SCAN relaxation, 128 runs (163 atoms): 116 to 960 s each on 16 vCPUs (AMD EPYC, Intel Xeon).", "HSE06 single point, 4 runs (163 atoms): 497 to 855 s each on 16 vCPUs (AMD EPYC, Intel Xeon)."]}